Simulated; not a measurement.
{"formula": "Ca2PdGa6", "space_group": "C2/m", "property": "plasma frequency and Fermi velocity", "method": {"name": "r²SCAN", "program": "The DFT code and BoltzTraP2 26.3.1", "known_error": "In our tests on 28 metals, its plasma frequencies missed the measured ones by 13% in the median and were mostly too high, most of all in the magnets Fe and FeSn, at 1.7 and 2.6 times the measured."}, "notes": ["BoltzTraP2 interpolated the bands from 889 irreducible k-points. The sums over the Fermi surface are at 300 K, without spin–orbit coupling. The plasma frequency is Drude's, unscreened. All electrons are taken to have one mean free path λ, which isn't calculated. Correlations that make electrons heavier are left out."], "values": {"plasma_frequency_eV": 4.79, "rms_fermi_velocity_1e5_m_per_s": 7.22, "resistivity_times_mean_free_path_1e-16_ohm_m2": 16.5, "lowest_plasma_frequency_eV": 4.53, "highest_plasma_frequency_eV": 4.97, "resistivity_times_mean_free_path_along_best_axis_1e-16_ohm_m2": 15.9, "resistivity_times_mean_free_path_along_worst_axis_1e-16_ohm_m2": 17.2}, "structure": {"cell": {"a": 10.166, "b": 5.834, "c": 6.055, "beta": 106.65}, "sites": [["Ca", "4i", 0.3535, 0, 0.1505], ["Pd", "2a", 0, 0, 0], ["Ga", "4i", 0.1183, 0, 0.679], ["Ga", "8j", 0.1353, 0.275, 0.3305]], "relaxed_in": "r²SCAN", "starting_structure": "a calculated one from the Alexandria database"}, "ground_state": {"method": "r²SCAN", "program": "dft", "energy_above_hull_meV_per_atom": 67, "magnetic_order": "none"}, "notes_on_the_results": {"notes": ["The plasma frequency is 4.97 eV along b, 4.86 at 20° from [10−1] and 4.53 at 10° from [101], with a root mean square of 4.79. On their own k-mesh, these sums have 0.32 states per eV and atom at the Fermi level.", "The resistivity times λ is 15.9 × 10⁻¹⁶ Ω m² along b, 16.4 at 14° from c and 17.2 at 14° from the normal to the bc plane, with a harmonic mean of 16.5."]}, "run_times": {"this_property": ["r²SCAN single point with band energies, 5 runs (9 atoms, 288 k-points): from 11 s (bands at 336 k-points) to 41 s (bands at 889 k-points) on 16 vCPUs, summing to 1.8 min.", "BoltzTraP2, band interpolation and Boltzmann transport, 3 runs (9 atoms, 5 bands): from 7 s (336 irreducible k-points) to 9 s (889 irreducible k-points) on 4 vCPUs (Intel Xeon), summing to 24 s.", "Together these used 30 vCPU-minutes."]}}